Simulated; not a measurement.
{"material": "amorphous Zn₇₁In₂₉ oxide", "family": "amorphous oxide semiconductors", "design": {"base": "Zn", "second": "In", "second_percent": 29, "third": null, "third_percent": 0, "fourth": null, "fourth_percent": 0}, "nominal_atomic_percent": {"In": 13.52, "O": 53.38, "Zn": 33.1}, "method": "One cell of this glass, which learned potentials quenched from the melt and DFT then relaxed. One cell's values scatter about the glass's. Springs kept the hot anions from pairing. So fast a quench leaves more disorder than a real glass has, and the composition may really crystallise or unmix. VASP then calculated the cells in r²SCAN+rVV10 at one k-point, without spin. A cell counts as relaxed if no force is over 0.15 eV/Å. A learned potential proposes how the ions follow a strain or a field, and directions in which it slides are pinned. That can leave one cell's modulus a fifth too high. The moduli are Voigt's averages, an upper bound. Neighbours are counted within 1.32 times the cation's usual distance to its three nearest anions, and their means are over the cations. The mean bond length averages each kind of bond's median. The formation energy is from the elements' crystals and molecules, whose runs had their own cutoff and k-meshes, with no correction. The electrons' responses are plain r²SCAN's. ε∞ is from our DFT code, by perturbation theory on a 3×3×3 mesh, with the cells as VASP had relaxed them. The ions' part of κ is VASP's, with Born charges from a finite field at one k-point. The spectrum is VASP's, of independent electrons on a 3×3×3 mesh, with the empty bands raised by HSE06's shift. Tauc's line is fitted where α is 30,000 to 200,000 per cm, and no gap is given where it ends well below the cells' lowest transitions. The index is at 633 nm, from our DFT code's ε∞, with that spectrum's dispersion.", "check_against_measurements": {"summary": "Against measurements on dense films and bulk glasses of oxides and oxynitrides, this method's mean error, and its root-mean-square error in a change, were: density 1% low and 5% (45 cases); Young's modulus 18% low and 21% (29 cases); index 1% high and 3% (34 cases); dielectric constant κ 3% low and 37% (76 cases); Tauc gap 13% low and 23% (31 cases, and 1 with no value). Over amorphous materials of all sorts, they were 1% high and 2% for 50 bond lengths, and 1% high and 13% for 53 coordination numbers. No formation energy or thermal conductivity was compared. Those cases had ε∞ from VASP's finite field at one k-point, so the index and κ with our DFT code's ε∞ haven't been compared with measurements.", "properties": {"density": {"bar": "met", "least_change_taken_as_resolved": "12%"}, "Young's modulus": {"bar": "missed, with an error in a change of 21% (23% among films), against a bar of 11% and 64% for predicting no change", "least_change_taken_as_resolved": "26%"}, "refractive index": {"bar": "missed, with an error in a change of 4.1% among films, against a bar of 3.5% and 19% for predicting no change", "least_change_taken_as_resolved": "7%"}, "dielectric constant κ": {"bar": "missed, with an error in a change of 37% (45% among films), against a bar of 15% and 90% for predicting no change", "least_change_taken_as_resolved": "57%"}, "mean bond length": {"bar": "missed, with an error in a change of 2.7% among films, against a bar of 2% and 22% for predicting no change", "least_change_taken_as_resolved": "4%"}, "mean coordination number": {"bar": "missed, with an error in a change of 13% (15% among films), against a bar of 10% and 69% for predicting no change", "least_change_taken_as_resolved": "17%"}}}, "atoms_in_the_cell": {"In": 14, "O": 55, "Zn": 34}, "density_g_per_cm3": 5.941, "youngs_modulus_gpa": 95.148, "mean_coordination": 4.417, "mean_bond_length_angstrom": 2.04, "formation_energy_ev_per_atom": -1.59, "static_dielectric_constant": 12.379, "refractive_index": 2.221, "bulk_modulus_gpa": 100.738, "shear_modulus_gpa": 35.435, "electronic_dielectric_constant": 4.471, "hse06_gap_between_levels_at_gamma_ev": 2.113, "failures": [], "structure_from_the_learned_potential": {"cubic_cell_side_angstrom": 10.994, "positions_angstrom": {"In": [[7.464, 3.474, 7.7], [1.223, 1.495, 9.124], [1.162, 10.384, 0.808], [4.887, 5.362, 7.069], [3.274, 9.067, 6.092], [5.995, 4.196, 10.204], [10.685, 5.135, 3.237], [4.459, 2.185, 7.899], [8.607, 8.181, 5.127], [10.667, 4.109, 8.838], [3.447, 4.451, 3.749], [9.802, 2.78, 5.635], [2.494, 7.294, 2.672], [8.394, 6.725, 8.712]], "O": [[1.379, 3.806, 10.025], [10.22, 2.073, 10.006], [7.2, 9.591, 6.042], [0.532, 3.53, 4.694], [8.029, 0.153, 9.901], [7.115, 6.969, 4.039], [6.826, 6.85, 0.772], [1.644, 8.29, 7.148], [1.751, 1.393, 0.336], [2.011, 8.421, 4.334], [3.88, 7.777, 1.085], [9.57, 6.382, 1.885], [6.762, 0.867, 4.315], [0.533, 0.293, 2.764], [4.332, 6.368, 3.347], [0.628, 5.461, 7.395], [7.16, 8.362, 9.133], [9.157, 5.15, 9.846], [10.593, 3.296, 2.068], [4.581, 9.396, 4.458], [8.317, 6.779, 6.665], [4.499, 4.545, 0.609], [2.873, 2.38, 3.251], [10.952, 0.022, 8.154], [9.309, 4.169, 7.139], [4.691, 1.54, 5.961], [7.38, 3.848, 0.903], [10.197, 9.253, 5.97], [10.408, 6.608, 4.706], [5.059, 10.059, 10.504], [9.07, 9.003, 3.139], [10.072, 9.978, 0.495], [8.506, 1.094, 2.033], [2.047, 10.969, 5.513], [3.183, 1.038, 8.883], [5.39, 1.41, 1.19], [6.234, 2.327, 9.134], [4.62, 9.942, 7.449], [4.913, 7.323, 6.496], [2.912, 6.528, 9.585], [8.337, 1.676, 7.015], [1.928, 9.575, 9.89], [3.34, 4.401, 5.849], [10.013, 8.053, 9.184], [1.775, 5.35, 2.795], [4.183, 4.116, 8.638], [6.482, 9.492, 1.771], [8.708, 3.936, 4.049], [9.87, 0.83, 4.924], [0.614, 2.647, 7.424], [1.136, 8.247, 1.356], [5.553, 3.896, 3.517], [6.654, 5.282, 8.582], [6.334, 4.094, 6.061], [3.021, 10.518, 2.03]], "Zn": [[9.665, 10.857, 3.139], [0.453, 9.15, 8.54], [7.15, 5.067, 4.407], [6.253, 8.535, 10.823], [3.075, 1.462, 4.941], [3.029, 4.725, 10.206], [8.624, 2.998, 2.313], [7.549, 7.922, 2.349], [9.975, 5.848, 6.388], [1.559, 3.983, 6.375], [8.173, 0.21, 5.684], [6.739, 0.292, 2.441], [5.582, 10.679, 5.46], [10.206, 8.207, 1.644], [3.403, 1.374, 1.491], [8.907, 9.417, 9.861], [3.676, 10.17, 9.157], [5.718, 3.201, 1.782], [9.247, 0.943, 8.554], [6.148, 8.693, 7.503], [1.959, 10.252, 3.652], [1.831, 6.673, 8.124], [4.571, 9.588, 1.525], [2.414, 7.899, 10.771], [5.336, 7.609, 4.523], [9.274, 0.826, 0.307], [0.177, 10.912, 6.169], [0.53, 7.998, 5.466], [0.814, 2.178, 3.236], [8.442, 5.521, 0.633], [0.537, 2.957, 0.509], [5.994, 2.549, 4.836], [5.088, 6.274, 1.489], [6.19, 0.655, 10.419]]}}, "structure_relaxed_by_dft": {"cubic_cell_side_angstrom": 10.96, "positions_angstrom": {"In": [[7.447, 3.496, 7.691], [1.202, 1.436, 9.098], [1.168, 10.35, 0.809], [4.853, 5.382, 7.076], [3.271, 9.018, 6.074], [5.979, 4.208, 10.19], [10.659, 5.102, 3.228], [4.445, 2.202, 7.871], [8.577, 8.145, 5.099], [10.647, 4.094, 8.814], [3.439, 4.437, 3.736], [9.759, 2.763, 5.609], [2.504, 7.276, 2.652], [8.341, 6.707, 8.69]], "O": [[1.353, 3.877, 10.047], [10.183, 2.077, 9.959], [7.17, 9.552, 5.995], [0.531, 3.509, 4.684], [7.996, 0.154, 9.864], [7.097, 6.951, 4.001], [6.82, 6.8, 0.737], [1.647, 8.259, 7.142], [1.732, 1.396, 0.326], [2.008, 8.372, 4.33], [3.909, 7.76, 1.075], [9.556, 6.35, 1.866], [6.747, 0.874, 4.293], [0.533, 0.269, 2.756], [4.322, 6.353, 3.351], [0.632, 5.452, 7.376], [7.13, 8.355, 9.109], [9.077, 5.079, 9.78], [10.544, 3.274, 2.078], [4.548, 9.394, 4.415], [8.259, 6.755, 6.641], [4.485, 4.526, 0.64], [2.864, 2.379, 3.241], [10.888, 10.957, 8.128], [9.294, 4.146, 7.115], [4.67, 1.553, 5.938], [7.357, 3.816, 0.897], [10.158, 9.192, 5.972], [10.361, 6.574, 4.683], [5.024, 10.035, 10.475], [9.057, 8.956, 3.126], [10.049, 9.948, 0.493], [8.475, 1.086, 2.02], [2.05, 10.927, 5.517], [3.173, 1.053, 8.856], [5.367, 1.397, 1.187], [6.221, 2.339, 9.114], [4.612, 9.943, 7.404], [4.876, 7.332, 6.465], [3.024, 6.537, 9.518], [8.278, 1.679, 6.971], [1.909, 9.568, 9.848], [3.334, 4.424, 5.834], [9.972, 7.985, 9.202], [1.77, 5.334, 2.781], [4.16, 4.113, 8.625], [6.481, 9.447, 1.758], [8.671, 3.929, 4.051], [9.849, 0.818, 4.9], [0.635, 2.626, 7.42], [1.158, 8.214, 1.329], [5.538, 3.893, 3.519], [6.601, 5.304, 8.563], [6.301, 4.105, 6.061], [3.006, 10.494, 2.021]], "Zn": [[9.625, 10.813, 3.117], [0.423, 9.087, 8.51], [7.106, 5.062, 4.403], [6.197, 8.496, 10.789], [3.042, 1.476, 4.941], [3.026, 4.73, 10.198], [8.574, 2.978, 2.329], [7.564, 7.874, 2.301], [9.931, 5.827, 6.376], [1.569, 3.961, 6.361], [8.148, 0.199, 5.65], [6.711, 0.287, 2.424], [5.547, 10.672, 5.446], [10.197, 8.172, 1.623], [3.388, 1.387, 1.473], [8.864, 9.379, 9.858], [3.662, 10.149, 9.112], [5.701, 3.178, 1.795], [9.189, 0.937, 8.506], [6.133, 8.689, 7.478], [1.972, 10.209, 3.654], [1.872, 6.627, 8.1], [4.569, 9.58, 1.546], [2.465, 7.893, 10.708], [5.339, 7.622, 4.49], [9.247, 0.837, 0.295], [0.176, 10.849, 6.139], [0.537, 7.926, 5.47], [0.802, 2.143, 3.236], [8.446, 5.47, 0.62], [0.526, 2.963, 0.519], [5.997, 2.553, 4.842], [5.104, 6.249, 1.516], [6.16, 0.662, 10.366]]}}, "run_times": ["melt and quench on the learned potential PET-MAD-S 1.6, 6 runs (103 atoms): 2,245 to 2,975 s each on 16 vCPUs (AMD EPYC, Intel Xeon).", "r²SCAN response to a field in our DFT code, 4 runs (103 atoms): 31 to 36 s each on one H100."]}